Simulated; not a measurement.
{"formula": "AgGa", "space_group": "P-6m2", "property": "optical response and colour of a metal", "method": {"name": "r²SCAN", "program": "dft", "known_error": "In our tests on 21 metals, its reflectance near 633 nm missed the measured one by 4 percentage points in the median, but by 19 to 28 in copper, TiN and AuAl₂, and in an earlier test by 38 in VN."}, "notes": ["The spectrum is that of independent particles, without local fields or spin–orbit coupling. The free electrons' damping isn't calculated, but taken as 0.1 eV. The transitions between bands are smeared by 0.1 eV, and their lifetimes, which would smooth peaks and dips, are left out.", "A reflectance is a flat surface's at normal incidence, and the colour is that of its mirror reflection in daylight. They and ε are means over polarisations. The film is free-standing and has that mean ε, and the sunlight is AM1.5G. The sphere is far smaller than the wavelength, and a value for a range is a mean over photon energy.", "r²SCAN puts the filled d bands of Ag too high, so any transitions from them begin too low, in a true metal by some tenths of an eV.", "The lowest plasmon is taken as the first energy at which ε₁ rises through zero with an ε₂ under 2, or under 5 if that zero is sharp. The strongest peak of energy loss can lie far higher. Over 8 eV ε₁ often grazes zero, so the plasmon can be many eV wide, and another zero could have counted. Its energy hasn't been tested against measurement."], "caution": "The crystal's structure or ground state is in some doubt; see the notes after the results.", "values": {"unscreened_plasma_energy_of_free_electrons_eV": 7.92, "least_unscreened_plasma_energy_over_polarisations_eV": 7.82, "polarisation_of_plasmon_and_onset": "none, as they are those of the mean ε", "lowest_plasmon_eV": 12.2, "interband_onset_eV": null, "reflectance_percent": {"450 nm": 76, "550 nm": 81, "633 nm": 82, "650 nm": 82}, "permittivity_at_633_nm": {"ε1": -30, "ε2": 21}, "interband_ε2": {"0.5 eV": 14, "0.75 eV": 44, "1 eV": 82, "1.25 eV": 61, "1.5 eV": 41, "2 eV": 19, "3 eV": 9.1, "5 eV": 3.0}, "plasmonic_quality_−ε1/ε2_at_633_nm": 1.4, "colour_CIELAB": {"L*": 92, "a*": 0, "b*": 3, "C*": 3}, "sunlight_absorbed_by_an_opaque_piece_percent": 20, "daylight_through_a_10_nm_film_percent": 18, "width_of_hyperbolic_range_eV": 0.0, "absorption_of_a_small_sphere_in_water_um2_per_um3": {"400 to 700 nm": 8.7, "700 to 1350 nm": 2.1}, "mean_interband_ε2_from_800_to_2500_nm": 53}, "structure": {"cell": {"a": 2.967, "c": 4.449}, "sites": [["Ag", "1a", 0, 0, 0], ["Ga", "1d", "1/3", "2/3", 0.5]], "relaxed_in": "r²SCAN", "starting_structure": "a calculated one from the Open Quantum Materials Database"}, "ground_state": {"method": "r²SCAN", "program": "dft", "energy_above_hull_meV_per_atom": 50, "magnetic_order": "none"}, "notes_on_the_results": {"notes": ["The free electrons' plasma energy is 7.92 eV (8.0 across c and 7.8 along c). With the transitions between bands, the lowest plasmon lies at 12.20 eV, where the mean ε₁ rises through zero and ε₂, with the free electrons' part, is 0.93.", "Up to 8 eV, the mean ε₂ of the transitions between bands has local peaks of 85 at 1.0 eV and 3.7 at 5.7 eV. It is already over 1 at 0.3 eV, the lowest energy that is looked at, so no onset is given. A clear window, in which it stays under 1 just above the plasmon, is looked for only where the plasmon lies under 5 eV.", "At 633 nm, by axis, ε is −37 + 18i across c and −16 + 27i along c. Depending on the polarisation, it reflects 87% across c and 71% along c, a contrast of 16 points.", "Between 0.5 and 5 eV, a small sphere of it in water absorbs with its most prominent peak at 4.90 eV, where its cross-section for each volume is 183 μm² per μm³ and ε is −3.4 + 2.5i. The sphere's plasmon needs ε₁ near −3.5 and a small ε₂.", "The remaining notes are on the crystal's structure and ground state.", "Another structure of this formula, one built by analogy with a form of AuGa, in space group Pnma, lies 23 meV per atom below the crystal."]}, "run_times": {"this_property": ["r²SCAN single point with independent-particle optics (2 atoms, 2,250 k-points, 28 bands, k·p interpolation between the k-points): 15 s on 4 vCPUs (AMD EPYC)."]}}